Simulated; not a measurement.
{"formula": "WMn2B", "space_group": "Cmcm", "property": "plasma frequency and Fermi velocity", "method": {"name": "r²SCAN", "program": "The DFT code and BoltzTraP2 26.3.1", "known_error": "In our tests on 28 metals, its plasma frequencies missed the measured ones by 13% in the median and were mostly too high, most of all in the magnets Fe and FeSn, at 1.7 and 2.6 times the measured."}, "notes": ["BoltzTraP2 interpolated the bands from 520 irreducible k-points. The sums over the Fermi surface are at 300 K, without spin–orbit coupling. The plasma frequency is Drude's, unscreened. All electrons are taken to have one mean free path λ, which isn't calculated. Correlations that make electrons heavier are left out.", "These are the figures of the magnetic order that is given, and can change much with that order.", "The remaining notes are on the crystal's structure and ground state.", "r²SCAN can give a metal moments that are too large, or that the real one lacks, and can choose the wrong order."], "structure": {"cell": {"a": 3.09, "b": 8.541, "c": 6.559}, "sites": [["W", "4c", 0, 0.058, 0.25], ["Mn", "8f", 0, 0.3538, 0.0538], ["B", "4c", 0, 0.7672, 0.25]], "relaxed_in": "r²SCAN", "starting_structure": "a calculated one, made by putting other elements into a structure from the Materials Project or the Crystallography Open Database and relaxing it with the learned potential PET-OMat"}, "values": {"plasma_frequency_eV": 2.88, "rms_fermi_velocity_1e5_m_per_s": 2.79, "resistivity_times_mean_free_path_1e-16_ohm_m2": 17.5, "lowest_plasma_frequency_eV": 2.07, "highest_plasma_frequency_eV": 3.68, "resistivity_times_mean_free_path_along_best_axis_1e-16_ohm_m2": 11.5, "resistivity_times_mean_free_path_along_worst_axis_1e-16_ohm_m2": 30.0}, "ground_state": {"method": "r²SCAN", "program": "dft", "energy_above_hull_meV_per_atom": 68, "magnetic_order": "antiferromagnetic"}, "notes_on_the_results": {"notes": ["The plasma frequency is 3.68 eV along a, 2.66 along c and 2.07 along b, with a root mean square of 2.88. On their own k-mesh, these sums have 0.44 states per eV and atom at the Fermi level.", "The resistivity times λ is 11.5 × 10⁻¹⁶ Ω m² along a, 19.6 along c and 30.0 along b, with a harmonic mean of 17.5."]}, "run_times": {"this_property": ["r²SCAN single point with band energies, 5 runs (16 atoms, 520 k-points, spin-polarised): from 19 s (bands at 84 k-points) to 52 s (bands at 520 k-points) on 16 vCPUs (AMD EPYC), summing to 3.0 min.", "BoltzTraP2, band interpolation and Boltzmann transport, 3 runs (16 atoms): from 5 s (16 bands, 84 irreducible k-points) to 6 s (18 bands, 520 irreducible k-points) on 4 vCPUs (Intel Xeon), summing to 17 s.", "Together these used 49 vCPU-minutes."]}}